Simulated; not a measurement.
{"material": "amorphous Zr₆₈Nb₂₂B₁₀", "nominal_atomic_percent": {"B": 10.0, "Nb": 22.0, "Zr": 68.0}, "how_its_cells_were_made": "The learned potential PET-MAD-S 1.6 cooled 6 melts of about 100 atoms (starting temperature 3800 to 4500 K) at 100 to 120 K/ps, with its pressure corrected to DFT's, to 45% of their starting temperature, and then to 300 K in a few ps. VASP, in r²SCAN at one k-point, without spin, then relaxed each glass's atoms and volume at 0 K. So fast a quench leaves more disorder than a real glass has, and the composition may really crystallise or unmix.", "cell": "Number 2 of 6. One cell's values scatter about the glass's.", "atoms_in_the_cell": {"B": 10, "Nb": 22, "Zr": 68}, "structure": {"method": "A learned potential's quench, relaxed in r²SCAN by VASP.", "cubic_cell_side_angstrom": 12.705, "positions_angstrom": {"B": [[3.9, 9.85, 1.25], [9.4, 0.21, 0.06], [5.74, 8.12, 10.81], [0.06, 10.94, 1.83], [6.81, 8.72, 12.14], [7.59, 3.6, 12.0], [10.44, 4.4, 1.18], [4.01, 2.32, 2.56], [9.51, 8.42, 2.35], [1.17, 10.28, 5.53]], "Nb": [[9.43, 2.43, 0.78], [7.09, 11.36, 7.04], [11.96, 5.66, 4.33], [6.03, 2.18, 0.9], [7.53, 9.29, 9.97], [10.91, 0.22, 6.3], [7.95, 8.87, 4.06], [1.63, 9.45, 7.8], [4.25, 1.61, 9.47], [12.19, 11.12, 4.12], [0.42, 1.93, 5.11], [4.83, 0.26, 11.76], [9.45, 2.37, 8.34], [6.83, 1.52, 8.36], [4.7, 10.02, 11.73], [6.38, 9.96, 1.53], [5.98, 1.99, 3.72], [7.37, 7.59, 1.68], [10.58, 8.53, 4.63], [9.25, 11.09, 5.11], [5.29, 1.69, 6.29], [6.19, 11.72, 9.67]], "Zr": [[9.8, 4.79, 11.63], [12.69, 6.35, 11.07], [1.75, 3.58, 2.83], [1.65, 6.46, 8.41], [4.02, 3.89, 4.83], [5.1, 3.71, 11.48], [12.33, 1.61, 8.14], [9.8, 10.73, 1.91], [4.52, 4.66, 1.85], [4.76, 8.58, 3.34], [7.49, 4.67, 1.37], [2.47, 6.35, 3.34], [5.95, 11.57, 4.38], [4.52, 4.31, 8.13], [3.28, 0.76, 4.43], [4.42, 12.07, 7.35], [3.55, 9.83, 5.78], [11.76, 0.26, 0.55], [12.26, 9.46, 12.43], [10.58, 3.4, 5.98], [8.19, 1.12, 5.72], [0.96, 0.54, 2.58], [7.79, 0.29, 2.17], [12.47, 5.87, 1.43], [2.0, 11.37, 0.06], [1.29, 1.19, 10.74], [1.36, 12.25, 6.7], [7.5, 4.08, 9.57], [12.04, 8.58, 2.39], [0.88, 8.05, 5.04], [2.08, 8.2, 0.88], [7.42, 11.33, 12.26], [10.08, 11.08, 11.32], [6.32, 8.64, 6.17], [9.32, 12.03, 8.66], [10.44, 0.9, 3.65], [9.39, 8.3, 12.47], [11.74, 4.4, 8.95], [4.62, 9.14, 8.75], [11.36, 8.71, 9.62], [12.46, 3.38, 12.52], [6.28, 6.04, 4.17], [11.66, 6.94, 7.04], [7.79, 1.38, 11.06], [3.89, 6.51, 10.42], [9.13, 8.89, 7.32], [7.13, 6.3, 11.5], [8.88, 6.29, 5.88], [2.29, 5.16, 0.01], [11.62, 3.19, 2.86], [1.22, 4.74, 6.03], [2.91, 2.05, 0.4], [12.59, 11.49, 9.73], [4.86, 7.46, 0.44], [6.51, 6.76, 8.42], [3.92, 6.82, 6.27], [4.49, 12.3, 1.78], [1.86, 8.92, 10.63], [2.22, 10.43, 3.18], [9.3, 6.43, 9.1], [11.79, 10.19, 6.93], [8.53, 3.48, 3.77], [7.12, 3.98, 6.48], [2.9, 11.58, 9.67], [2.47, 2.32, 7.32], [2.07, 3.9, 10.01], [9.69, 6.12, 2.78], [10.76, 1.6, 10.8]]}}, "density": {"method": "The volume that VASP's r²SCAN gave after the learned potential's quench.", "known_error": "Against 31 measured amorphous metals it was 3% high on average, and its root-mean-square error in a change was 9%.", "g_per_cm3": 6.77}, "resistivity": {"method": "Calculated by the Kubo–Greenwood formula, in r²SCAN without spin, by our plane-wave PAW DFT code, at 500 eV on a shifted 3×3×3 mesh. The formula's delta function is broadened to a half-width of 0.1 eV at 1/e of its height. The conductivity is averaged over the axes. The structure is VASP's relaxed one, with no thermal motion, so the temperature enters only by the Fermi function. Spin–orbit coupling, localisation beyond the cell, and a real sample's impurities, voids and surfaces are left out.", "known_error": "It narrowly missed our bar on 93 measured amorphous metals with under 40% of Mn, Fe and Co. It was about 10% low on average, and the root-mean-square error of the logarithm was 26% (32% among films), against 53% for one constant. By a split made afterwards, the 71 that are based on transition metals give 21% against 28%, with 83% of clearly different pairs in the right order, where our bar is 85%. All ten that measure over 300 µΩ cm came out at 0.4 to 0.7 of that. Only one of the 93 held nitrogen, and none was a boride or phosphide of an early transition metal.", "cautions": ["Some of these results are doubtful; see the notes after them."], "at_300_k_microohm_cm": 153.0, "at_other_broadenings_microohm_cm": {"0.05 eV": 163.0, "0.2 eV": 144.0, "0.4 eV": 138.0}, "notes_on_the_results": {"cautions": ["In this cell, the program found no broadening at which the conductivity is level at 300 K.", "Among the checked alloys that were calculated at 100 to 200 µΩ cm, one constant did as well as this method (22%), so a small difference from another such alloy may not be real."]}}, "density_of_states": {"method": "Our sums over the same levels, in r²SCAN without spin, by our plane-wave PAW DFT code, each broadened by exp(−x²/s²) with s = 0.15 eV, and counting both spins.", "known_error": "It wasn't checked against measurements. A measured Sommerfeld coefficient is larger than the bare one, by the electrons' coupling to vibrations and spins.", "at_the_fermi_level_per_ev_and_atom": 0.99}, "run_times": ["r²SCAN ground state and Kubo–Greenwood sums in our DFT code (100 atoms): 341 s on 16 vCPUs (AMD EPYC)."]}